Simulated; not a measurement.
{"formula": "Mg2SiO4", "space_group": "Fd-3m", "property": "point defect", "of": {"defect": "N on O's site"}, "method": {"name": "r²SCAN supercell at one k-point, searched from several starting structures in PBEsol, relaxed in VASP, given its energies by single points in our DFT code, corrected for its size, and set against HSE06's band edges", "program": "VASP 6.6.1 for the supercells' structures, with our DFT code for their energies, our DFT code for the band edges and the permittivity, and pydefect 0.10.1 for the correction", "known_error": "Twenty-four acceptors' levels were 0.26 eV from measured ones on average, and mostly too deep; formation energies were 0.5 eV off for Schottky and Frenkel pairs, nearly all in halides, and a like calculation of neutral oxygen vacancies was 0.8 eV off. All those tests but the oxygen vacancies' had VASP's energies for the supercells, and not our DFT code's. The cells weren't relaxed again in our DFT code, which would usually change the energies only slightly. A capture's relaxation and emission peak are more sensitive to that."}, "notes": ["Charges from +1 to −1 were calculated, in a supercell of 84 atoms whose images lie 9.9 Å apart. There, at one mean-value k-point, away from Γ, VASP relaxed ten defect structures with PBEsol, and then, with r²SCAN, the best at each charge that the defect held. A relaxation stops, often at its first step in the second functional, once it is predicted to gain under 4 meV more in the first or 8 meV in the second, and that gain is counted. One that runs out of steps may have up to 50 meV left. The size correction (after Kumagai and Oba) uses a static permittivity of 7.5.", "Each charge's spin was chosen at a k-point that splits degenerate levels, and in PBEsol unless another came close there, so a higher one may be the true one. Only the nearest neighbours are listed, so longer bonds may be left out. HSE06 often makes so wide a gap too narrow, by a few tenths of an eV or, in the widest, by over 2 eV, so levels may lie further from one edge or both than is given, and one just inside the true gap may be missed. The edges' error also passes into the formation energies of charged states, and of those with a shallow or localised carrier.", "The remaining notes are on the crystal's structure and ground state.", "A real form can lie above another if it is made at high pressure or temperature. DFT can also misrank two forms, as r²SCAN puts rutile above anatase, and hcp Co above bcc.", "The gap in r²SCAN is typically 20 to 30% too narrow, by our tests."], "structure": {"origin_choice": 2, "cell": {"a": 8.061}, "sites": [["Mg", "16c", 0, 0, 0], ["Si", "8b", 0.375, 0.375, 0.375], ["O", "32e", 0.2558, 0.2558, 0.2558]], "relaxed_in": "r²SCAN", "starting_structure": "a calculated one from the Materials Project"}, "values": {"host_band_gap_eV": 6.98, "stable_charges": [1, 0, -1], "transition_levels": [{"charges": "+1/0", "above_valence_band_eV": 2.0, "below_conduction_band_eV": 4.99}, {"charges": "0/-1", "above_valence_band_eV": 3.48, "below_conduction_band_eV": 3.51}], "formation_energy_with_fermi_level_at_valence_band_top_eV": {"+1": null, "0": 2.71, "-1": 6.19}, "formation_energy_with_fermi_level_in_mid_gap_eV": 2.7, "growth_for_these_energies": {"favours_the_defect": "most", "chemical_potentials_from_elements_at_0_K_eV": {"N": -1.03, "O": -3.85}, "in_equilibrium_with": ["the phases into which the crystal would decompose, in its place", "N₂ gas at 1000 K and 1 bar", "solid Mg₁₄Si₅O₂₄", "solid MgSiO₃ from the Materials Project", "solid Si₃N₄ from the Materials Project"]}, "unpaired_electrons": {"+1": null, "0": 1, "-1": 0}, "capture_of_a_carrier": {"charge_before": 0, "captures": "electron", "zero_phonon_line_eV": 3.51, "relaxation_energy_eV": null, "mean_phonon_energy_meV": null, "huang_rhys_factor": null, "classical_barrier_to_nonradiative_capture_eV": null, "emission_peak_if_radiative_eV": null, "emission_width_at_300_K_eV": null}}, "ground_state": {"method": "r²SCAN", "program": "our DFT code", "energy_above_hull_meV_per_atom": 55, "magnetic_order": "none"}, "notes_on_the_results": {"notes": ["Aligned by the mean electrostatic potential, HSE06's valence-band top lies 0.89 eV below r²SCAN's, and its conduction-band bottom 0.13 eV above r²SCAN's, whose gap is 5.95 eV with the supercell's settings. Unless it is said below, a deep level stays put while those edges move, so its depth changes by that edge's shift.", "The formation energies and levels are from single points in our DFT code with r²SCAN, at the same k-point, on the structures that VASP relaxed: the perfect cell's and the defect's at charges of +1, 0 and −1. The elements' energies are our DFT code's too, as the chemical potentials are. The structures, the spins, the orbitals that decide which states count and the relaxation that follows a capture are VASP's. So are r²SCAN's own gap and band edges above.", "At a charge of −1, it has 1 Si at 1.65 Å and 3 Mg at 2.00 Å, where O had 1 Si at 1.66 Å and 3 Mg at 2.06 Å. At a charge of 0, with one unpaired electron and 76% of the atoms' spin on one N, it has 1 Si at 1.72 Å and 3 Mg at 2.09 to 2.13 Å, where O had 1 Si at 1.66 Å and 3 Mg at 2.06 Å. At a charge of +1, with two unpaired electrons and 75% of the atoms' spin on one N, it has 1 Si at 1.80 Å and 3 Mg at 2.26 Å, where O had 1 Si at 1.66 Å and 3 Mg at 2.06 Å.", "Lower forms of this crystal don't count as competing phases. So where a listed phase is only such a form with defects in it, as judged by its atoms' distances to their neighbours, its energy is raised by this crystal's height above that form. These energies put the crystal 27 meV per atom above its competing phases of other formulas, which is within the functional's error, so it is taken as level with them, which narrows the chemical potentials' range or fixes them.", "At a charge of 0 the defect can capture an electron from the conduction-band bottom, which frees 3.51 eV. The energy that the atoms then give to phonons is too sensitive to the small forces that were left on the initial structure, so it isn't given, and nor is what follows from it. Any error in HSE06's gap passes into these energies.", "N₂ and O₂ are taken as no richer than at 1000 K and 1 bar, and all else is at 0 K. With the Fermi level less than 0.79 eV below the conduction-band bottom its energy is below zero, so it would form until it had pushed the Fermi level back.", "With two or more holes, this defect may have a lower structure than the search found, since the atoms around it can then bond or move in more ways than were tried. So the values that this is likeliest to change aren't given, and the others are for the structures that were found.", "The remaining notes are on the crystal's structure and ground state.", "The crystal lies 55 meV per atom above another structure of this formula, a measured one (COD 9014297) in space group Pnma."]}, "run_times": {"this_property": ["Our DFT code, r²SCAN single point, 5 runs: from 2 s (14 atoms, 4×4×4 k-mesh) to 47 s (84 atoms, 1 k-point, spin-polarised) on 4 vCPUs, summing to 2.1 min.", "Our DFT code, HSE06 single point with band energies (14 atoms, 4×4×4 k-mesh, bands at 1 k-point): 18 s on 16 vCPUs (AMD EPYC).", "Our DFT code, r²SCAN single point with band energies (14 atoms, 5×5×5 k-mesh, bands at 4 k-points): 6 s on 4 vCPUs (AMD EPYC).", "Our DFT code, r²SCAN DFPT Γ-point phonons, permittivity and Born charges with their ground state (14 atoms, 4×4×4 k-mesh, further k-points of its own for the field's response): 22 s on 4 vCPUs (AMD EPYC 9R45).", "pydefect, finite-size charge corrections, 12 runs: 1 to 3 s each on 4 vCPUs, summing to 27 s.", "Its runs, timed or not, include those on the perfect crystal, and any on an element, but not those behind its hull of competing phases."]}}